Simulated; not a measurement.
{"formula": "MgRuO4", "space_group": "P2/c", "property": "Mössbauer parameters", "of": {"nucleus": "99Ru"}, "method": {"name": "r²SCAN", "program": "dft", "known_error": "In our tests its isomer shifts missed 11 measured ones by 0.06 mm/s on average, of a range of 1.9."}, "notes": ["The parameters are for atoms at rest. Velocities are for the γ ray of 89.4 keV. The coupling is eQVzz, for the excited level's tabulated quadrupole moment Q of +231 mb (Stone, IAEA, INDC(NDS)-0833, 2021).", "The hyperfine field rests on the calculated magnetic order, leaves out its orbital and dipolar parts, which can be as large, and isn't given as a value. In our tests on two oxides, with parallel spins, it was 0.9 and 2.9 times the measured one.", "The isomer shift is against Ru metal, from the density at the nucleus by a straight line that is fitted to the measured shifts of 11 sites. Four of those are complex ions, which we calculated in salts of our own choice. We haven't compared this nucleus's calculated couplings with measured ones.", "The gradients are those of the magnetic state, whose order, uneven filling of the orbitals or slight distortion can give a site a gradient or an asymmetry that the structure's symmetry forbids.", "The gradient at Ru depends on how its open d shell is filled, which spin–orbit coupling, left out here, can change. In our tests on four salts of Fe with nearly degenerate d orbitals, the splittings were mostly 1.6 to 3 times too large.", "Where the asymmetry is near 1, the signs and Vzz's axis say little.", "The remaining notes are on the crystal's structure and ground state.", "r²SCAN can choose the wrong magnetic order, or give one to a crystal that really has none."], "caution": "The crystal's structure or ground state is in some doubt; see the notes after the results.", "structure": {"cell": {"a": 4.637, "b": 5.502, "c": 5.048, "beta": 92.88}, "sites": [["Mg", "2e", 0, 0.1655, 0.25], ["Ru", "2f", 0.5, 0.6623, 0.25], ["O", "4g", 0.236, 0.1328, 0.6066], ["O", "4g", 0.2881, 0.3834, 0.0701]], "relaxed_in": "r²SCAN", "starting_structure": "a calculated one from the Open Quantum Materials Database"}, "values": {"sites": {"Ru": {"isomer_shift_mm_per_s": 0.31, "quadrupole_coupling_mm_per_s": -0.85, "Vzz_1e21_V_per_m2": -10.9, "asymmetry": 0.89, "Vzz_axis": "along c", "contact_hyperfine_field_T": null}}}, "ground_state": {"method": "r²SCAN", "program": "dft", "energy_above_hull_meV_per_atom": 43, "magnetic_order": "antiferromagnetic"}, "notes_on_the_results": {"notes": ["At Ru the calculation gives a contact hyperfine field of size 29.1 T.", "By Löwdin's projections, Ru's d orbitals hold 5.89 electrons, and dxy + dx²−y² − (dxz + dyz)/2 − dz² is −0.25, with z along the axis of Vzz. These counts move charge from anions to cations, so they compare only between sites with like neighbours, and to about 0.03 electron. A positive imbalance makes Vzz more positive, but uneven p orbitals, which aren't counted, often outweigh it.", "The remaining notes are on the crystal's structure and ground state.", "In its magnetic order, a distortion shifts atoms by up to 0.07 Å, which is averaged out in the structure that is given.", "Without a U, the gap in r²SCAN of a compound with moments on an open d shell can be several times too narrow.", "The ground state leaves out spin–orbit coupling, which is strong on Ru, and can change or remove the moments, and with them the order and any gap."]}, "run_times": {"this_property": ["r²SCAN single point with electric field gradients (48 atoms, 80 k-points, spin-polarised): 89 s on 16 vCPUs (AMD EPYC).", "r²SCAN single point (48 atoms, 80 k-points, spin-polarised): 2.0 min on 16 vCPUs (AMD EPYC).", "Together these used 56 vCPU-minutes."]}}